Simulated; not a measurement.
{"series": "interstitial H in a stack of Al₂O₃ on As-terminated GaAs(001), by its depth at interface 2, the lower As-terminated (001) face of GaAs under Al₂O₃", "what_changes": "its depth, and with it the local bonds and strain, and the potential of any built-in field, which in a glass is an accident of this small cell", "about": "These values are gathered from the members' own records, and the series may have further members that aren't given here. A pair of members is compared in the methods that have both. The methods disagree on it if two put it in opposite orders, each by more than any stated margin, and it's otherwise too close to tell if one is within that margin. Signs are counted likewise. A percentage is null where the mean size is within the margin. Agreement between methods doesn't show that they're right.", "quantities": [{"quantity": "the formation energy of charge +1, in eV, with atoms exchanged with their elements and the Fermi level at the valence edge of GaAs", "methods_and_checks": ["Plane-wave PAW DFT, with waves that fade out about a cutoff of 510 eV and end at 561, the one k-point (¼, ¼, ¼) and 0.01 eV of Gaussian smearing. The meta-GGA r²SCAN and the screened hybrid HSE06 each relaxed all the atoms, at a fixed lattice. Each cell is a periodic stack of 200 to 350 atoms or so, and a charge's images are corrected for in a model of layered dielectrics. Each charge has the lowest form that a search found near that site with the charge kept at the defect. Where a level lies outside the stack's gap, one of its charges is only metastable, and may lie several eV over a form that gives its carrier to the bands. A layer's band edges are calculated apart, in the same functional on a k-mesh, and lined up by the potential at its inner atoms. They are the bulk material's, and lack a thin layer's confinement, though a monolayer's are those of the lone sheet. A crystal's have r²SCAN's shift from spin–orbit coupling, which nothing else has, and a glass's lie in the tails of its bands. Against 10 measured levels of dangling bonds at Si and SiC under SiO₂, HSE06 was 0.58 eV off on average (28% of the gap). That failed our check, as it did no better between like cases than predicting no change. On Si its +1/0 levels were on average 0.31 eV too low (28%), and its 0/−1 levels 0.13 eV too high (12%). On SiC those of a C adatom over a second-layer C, which may not be the measured centre, were 2.01 eV too high (62%). Against 46 measured levels of main-group defects in bulk crystals, placed in the middle of such stacks' channels, HSE06 gave a value for 43, and was 0.13 eV off on average (7% of the gap). That missed our marks, but beat predicting no change between like cases. Against 24 measured levels of transition metals placed likewise, HSE06 was 0.18 eV off on average (13% of the gap). That passed our check. Against 9 measured levels in insulators, which are less surely assigned, HSE06 gave a value for 7, and was 0.54 eV off on average (8% of the insulator's calculated gap), mostly too low. That missed our marks, but beat predicting no change between like cases. Against 36 measured valence offsets at insulators, HSE06 was 0.73 eV off on average (36% of their size), mostly too low. That missed our marks, but beat predicting no change between like cases. HSE06's isotropic hyperfine couplings were a median of 22% from 9 measured ones. That missed our marks, but beat predicting no change between like cases. On Al₂O₃ on As-terminated GaAs(001): Its faces' As was allowed to bond to the film's metal but not to O, which sets a large dipole. Eight As atoms there are threefold. In HSE06 the film's bands, and probably its defects' levels with them, lie 1.0 eV lower against the channel than on a cation-terminated (001) face, and the barrier for electrons is 0.4 eV in place of 1.4. Measured barriers are nearer the latter."], "members": [{"member": "4.4 Å into the amorphous Al₂O₃ from interface 1, the upper As-terminated (001) face of GaAs under Al₂O₃ (started beside O222)", "note": "Its own record counts from the other face of GaAs, whose edge differs by +0.14 eV in HSE06.", "HISS": -0.02}, {"member": "3.5 Å into the amorphous Al₂O₃ from interface 2, the lower As-terminated (001) face of GaAs under Al₂O₃ (started beside O148)", "HSE06": 0.75, "HISS": 0.67, "r²SCAN": 1.05}, {"member": "3.5 Å into the amorphous Al₂O₃ from interface 2, the lower As-terminated (001) face of GaAs under Al₂O₃ (started beside O227)", "HSE06": 0.75, "HISS": 0.67, "r²SCAN": 1.05}, {"member": "0.7 Å into the GaAs from interface 2, the lower As-terminated (001) face of GaAs under Al₂O₃ (started beside As1)", "HSE06": -0.63, "HISS": -0.97, "r²SCAN": -0.37}, {"member": "0.7 Å into the GaAs from interface 2, the lower As-terminated (001) face of GaAs under Al₂O₃ (started beside O225)", "HSE06": -0.93, "HISS": -1.18, "r²SCAN": -0.67}, {"member": "1.3 Å into the GaAs from interface 2, the lower As-terminated (001) face of GaAs under Al₂O₃ (started beside As20)", "HSE06": -0.24, "HISS": -0.49, "r²SCAN": 0.0}, {"member": "8.8 Å into the GaAs from interface 1, the upper As-terminated (001) face of GaAs under Al₂O₃ (started beside As50)", "HSE06": 0.78, "HISS": 0.62, "r²SCAN": 0.97}]}, {"quantity": "the level +1/−1, in eV over the valence edge of GaAs", "methods_and_checks": ["Plane-wave PAW DFT, with waves that fade out about a cutoff of 510 eV and end at 561, the one k-point (¼, ¼, ¼) and 0.01 eV of Gaussian smearing. The meta-GGA r²SCAN and the screened hybrid HSE06 each relaxed all the atoms, at a fixed lattice. Each cell is a periodic stack of 200 to 350 atoms or so, and a charge's images are corrected for in a model of layered dielectrics. Each charge has the lowest form that a search found near that site with the charge kept at the defect. Where a level lies outside the stack's gap, one of its charges is only metastable, and may lie several eV over a form that gives its carrier to the bands. A layer's band edges are calculated apart, in the same functional on a k-mesh, and lined up by the potential at its inner atoms. They are the bulk material's, and lack a thin layer's confinement, though a monolayer's are those of the lone sheet. A crystal's have r²SCAN's shift from spin–orbit coupling, which nothing else has, and a glass's lie in the tails of its bands. Against 10 measured levels of dangling bonds at Si and SiC under SiO₂, HSE06 was 0.58 eV off on average (28% of the gap). That failed our check, as it did no better between like cases than predicting no change. On Si its +1/0 levels were on average 0.31 eV too low (28%), and its 0/−1 levels 0.13 eV too high (12%). On SiC those of a C adatom over a second-layer C, which may not be the measured centre, were 2.01 eV too high (62%). Against 46 measured levels of main-group defects in bulk crystals, placed in the middle of such stacks' channels, HSE06 gave a value for 43, and was 0.13 eV off on average (7% of the gap). That missed our marks, but beat predicting no change between like cases. Against 24 measured levels of transition metals placed likewise, HSE06 was 0.18 eV off on average (13% of the gap). That passed our check. Against 9 measured levels in insulators, which are less surely assigned, HSE06 gave a value for 7, and was 0.54 eV off on average (8% of the insulator's calculated gap), mostly too low. That missed our marks, but beat predicting no change between like cases. Against 36 measured valence offsets at insulators, HSE06 was 0.73 eV off on average (36% of their size), mostly too low. That missed our marks, but beat predicting no change between like cases. HSE06's isotropic hyperfine couplings were a median of 22% from 9 measured ones. That missed our marks, but beat predicting no change between like cases. On Al₂O₃ on As-terminated GaAs(001): Its faces' As was allowed to bond to the film's metal but not to O, which sets a large dipole. Eight As atoms there are threefold. In HSE06 the film's bands, and probably its defects' levels with them, lie 1.0 eV lower against the channel than on a cation-terminated (001) face, and the barrier for electrons is 0.4 eV in place of 1.4. Measured barriers are nearer the latter."], "members": [{"member": "in charge +1, 4.4 Å into the amorphous Al₂O₃ from interface 1, the upper As-terminated (001) face of GaAs under Al₂O₃; in charge −1, 5.9 Å into the amorphous Al₂O₃ from interface 2, the lower As-terminated (001) face of GaAs under Al₂O₃ (started beside O222)", "note": "Its own record counts from the other face of GaAs, whose edge differs by +0.14 eV in HSE06.", "HSE06": 0.31, "HISS": 0.46, "TASK": 0.08, "r²SCAN": 0.0}, {"member": "in charge +1, 3.5 Å into the amorphous Al₂O₃ from interface 2, the lower As-terminated (001) face of GaAs under Al₂O₃; in charge −1, 5.0 Å into the amorphous Al₂O₃ from interface 2, the lower As-terminated (001) face of GaAs under Al₂O₃ (started beside O148)", "r²SCAN": -0.07}, {"member": "in charge +1, 3.5 Å into the amorphous Al₂O₃ from interface 2, the lower As-terminated (001) face of GaAs under Al₂O₃; in charge −1, 3.1 Å into the amorphous Al₂O₃ from interface 2, the lower As-terminated (001) face of GaAs under Al₂O₃ (started beside O227)", "HSE06": -0.23, "HISS": -0.1, "TASK": -0.54, "r²SCAN": -0.55}, {"member": "in charge +1, 0.7 Å into the GaAs from interface 2, the lower As-terminated (001) face of GaAs under Al₂O₃; in charge −1, 0.9 Å into the GaAs from interface 2, the lower As-terminated (001) face of GaAs under Al₂O₃ (started beside As1)", "HSE06": 0.85, "HISS": 1.06, "TASK": 0.6, "r²SCAN": 0.57}, {"member": "in charge +1, 0.7 Å into the GaAs from interface 2, the lower As-terminated (001) face of GaAs under Al₂O₃; in charge −1, 0.8 Å into the GaAs from interface 2, the lower As-terminated (001) face of GaAs under Al₂O₃ (started beside O225)", "HSE06": 1.0, "HISS": 1.17, "TASK": 0.93, "r²SCAN": 0.73}, {"member": "in charge +1, 1.3 Å into the GaAs from interface 2, the lower As-terminated (001) face of GaAs under Al₂O₃; in charge −1, 3.8 Å into the GaAs from interface 2, the lower As-terminated (001) face of GaAs under Al₂O₃ (started beside As20)", "HSE06": 1.08, "HISS": 1.33, "TASK": 1.03, "r²SCAN": 0.84}, {"member": "in charge +1, 8.8 Å into the GaAs from interface 1, the upper As-terminated (001) face of GaAs under Al₂O₃; in charge −1, 9.3 Å into the GaAs from interface 1, the upper As-terminated (001) face of GaAs under Al₂O₃ (started beside As50)", "HSE06": 0.79, "HISS": 1.02, "TASK": 0.72, "r²SCAN": 0.57}]}, {"quantity": "the formation energy of charge −1, in eV, with atoms exchanged with their elements and the Fermi level at the valence edge of GaAs", "methods_and_checks": ["Plane-wave PAW DFT, with waves that fade out about a cutoff of 510 eV and end at 561, the one k-point (¼, ¼, ¼) and 0.01 eV of Gaussian smearing. The meta-GGA r²SCAN and the screened hybrid HSE06 each relaxed all the atoms, at a fixed lattice. Each cell is a periodic stack of 200 to 350 atoms or so, and a charge's images are corrected for in a model of layered dielectrics. Each charge has the lowest form that a search found near that site with the charge kept at the defect. Where a level lies outside the stack's gap, one of its charges is only metastable, and may lie several eV over a form that gives its carrier to the bands. A layer's band edges are calculated apart, in the same functional on a k-mesh, and lined up by the potential at its inner atoms. They are the bulk material's, and lack a thin layer's confinement, though a monolayer's are those of the lone sheet. A crystal's have r²SCAN's shift from spin–orbit coupling, which nothing else has, and a glass's lie in the tails of its bands. Against 10 measured levels of dangling bonds at Si and SiC under SiO₂, HSE06 was 0.58 eV off on average (28% of the gap). That failed our check, as it did no better between like cases than predicting no change. On Si its +1/0 levels were on average 0.31 eV too low (28%), and its 0/−1 levels 0.13 eV too high (12%). On SiC those of a C adatom over a second-layer C, which may not be the measured centre, were 2.01 eV too high (62%). Against 46 measured levels of main-group defects in bulk crystals, placed in the middle of such stacks' channels, HSE06 gave a value for 43, and was 0.13 eV off on average (7% of the gap). That missed our marks, but beat predicting no change between like cases. Against 24 measured levels of transition metals placed likewise, HSE06 was 0.18 eV off on average (13% of the gap). That passed our check. Against 9 measured levels in insulators, which are less surely assigned, HSE06 gave a value for 7, and was 0.54 eV off on average (8% of the insulator's calculated gap), mostly too low. That missed our marks, but beat predicting no change between like cases. Against 36 measured valence offsets at insulators, HSE06 was 0.73 eV off on average (36% of their size), mostly too low. That missed our marks, but beat predicting no change between like cases. HSE06's isotropic hyperfine couplings were a median of 22% from 9 measured ones. That missed our marks, but beat predicting no change between like cases. On Al₂O₃ on As-terminated GaAs(001): Its faces' As was allowed to bond to the film's metal but not to O, which sets a large dipole. Eight As atoms there are threefold. In HSE06 the film's bands, and probably its defects' levels with them, lie 1.0 eV lower against the channel than on a cation-terminated (001) face, and the barrier for electrons is 0.4 eV in place of 1.4. Measured barriers are nearer the latter."], "members": [{"member": "5.9 Å into the amorphous Al₂O₃ from interface 2, the lower As-terminated (001) face of GaAs under Al₂O₃ (started beside O222)", "note": "Its own record counts from the other face of GaAs, whose edge differs by +0.14 eV in HSE06.", "HSE06": 0.75, "HISS": 0.89, "r²SCAN": 0.46}, {"member": "5.0 Å into the amorphous Al₂O₃ from interface 2, the lower As-terminated (001) face of GaAs under Al₂O₃ (started beside O148)", "r²SCAN": 0.9}, {"member": "3.1 Å into the amorphous Al₂O₃ from interface 2, the lower As-terminated (001) face of GaAs under Al₂O₃ (started beside O227)", "HSE06": 0.3, "HISS": 0.47, "r²SCAN": -0.05}, {"member": "0.8 Å into the GaAs from interface 2, the lower As-terminated (001) face of GaAs under Al₂O₃ (started beside O225)", "HSE06": 1.07, "HISS": 1.16, "r²SCAN": 0.78}, {"member": "0.9 Å into the GaAs from interface 2, the lower As-terminated (001) face of GaAs under Al₂O₃ (started beside As1)", "HSE06": 1.07, "HISS": 1.16, "r²SCAN": 0.78}, {"member": "3.8 Å into the GaAs from interface 2, the lower As-terminated (001) face of GaAs under Al₂O₃ (started beside As20)", "HSE06": 1.92, "HISS": 2.18, "r²SCAN": 1.68}, {"member": "9.3 Å into the GaAs from interface 1, the upper As-terminated (001) face of GaAs under Al₂O₃ (started beside As50)", "HSE06": 2.36, "HISS": 2.67, "r²SCAN": 2.11}]}, {"quantity": "the level +1/0, in eV over the valence edge of GaAs", "methods_and_checks": ["Plane-wave PAW DFT, with waves that fade out about a cutoff of 510 eV and end at 561, the one k-point (¼, ¼, ¼) and 0.01 eV of Gaussian smearing. The meta-GGA r²SCAN and the screened hybrid HSE06 each relaxed all the atoms, at a fixed lattice. Each cell is a periodic stack of 200 to 350 atoms or so, and a charge's images are corrected for in a model of layered dielectrics. Each charge has the lowest form that a search found near that site with the charge kept at the defect. Where a level lies outside the stack's gap, one of its charges is only metastable, and may lie several eV over a form that gives its carrier to the bands. A layer's band edges are calculated apart, in the same functional on a k-mesh, and lined up by the potential at its inner atoms. They are the bulk material's, and lack a thin layer's confinement, though a monolayer's are those of the lone sheet. A crystal's have r²SCAN's shift from spin–orbit coupling, which nothing else has, and a glass's lie in the tails of its bands. Against 10 measured levels of dangling bonds at Si and SiC under SiO₂, HSE06 was 0.58 eV off on average (28% of the gap). That failed our check, as it did no better between like cases than predicting no change. On Si its +1/0 levels were on average 0.31 eV too low (28%), and its 0/−1 levels 0.13 eV too high (12%). On SiC those of a C adatom over a second-layer C, which may not be the measured centre, were 2.01 eV too high (62%). Against 46 measured levels of main-group defects in bulk crystals, placed in the middle of such stacks' channels, HSE06 gave a value for 43, and was 0.13 eV off on average (7% of the gap). That missed our marks, but beat predicting no change between like cases. Against 24 measured levels of transition metals placed likewise, HSE06 was 0.18 eV off on average (13% of the gap). That passed our check. Against 9 measured levels in insulators, which are less surely assigned, HSE06 gave a value for 7, and was 0.54 eV off on average (8% of the insulator's calculated gap), mostly too low. That missed our marks, but beat predicting no change between like cases. Against 36 measured valence offsets at insulators, HSE06 was 0.73 eV off on average (36% of their size), mostly too low. That missed our marks, but beat predicting no change between like cases. HSE06's isotropic hyperfine couplings were a median of 22% from 9 measured ones. That missed our marks, but beat predicting no change between like cases. On Al₂O₃ on As-terminated GaAs(001): Its faces' As was allowed to bond to the film's metal but not to O, which sets a large dipole. Eight As atoms there are threefold. In HSE06 the film's bands, and probably its defects' levels with them, lie 1.0 eV lower against the channel than on a cation-terminated (001) face, and the barrier for electrons is 0.4 eV in place of 1.4. Measured barriers are nearer the latter."], "members": [{"member": "in charge +1, 0.7 Å into the GaAs from interface 2, the lower As-terminated (001) face of GaAs under Al₂O₃; in charge 0, 1.0 Å into the GaAs from interface 2, the lower As-terminated (001) face of GaAs under Al₂O₃ (started beside As1)", "note": "In HSE06 these two charges are never the lowest together.", "HSE06": 1.09, "HISS": 1.3, "TASK": 0.83, "r²SCAN": 0.74}, {"member": "in charge +1, 0.7 Å into the GaAs from interface 2, the lower As-terminated (001) face of GaAs under Al₂O₃; in charge 0, 1.0 Å into the GaAs from interface 2, the lower As-terminated (001) face of GaAs under Al₂O₃ (started beside O225)", "note": "In HSE06 these two charges are never the lowest together.", "HSE06": 1.45, "HISS": 1.58, "TASK": 1.29, "r²SCAN": 1.12}, {"member": "in charge +1, 1.3 Å into the GaAs from interface 2, the lower As-terminated (001) face of GaAs under Al₂O₃; in charge 0, 2.4 Å into the GaAs from interface 2, the lower As-terminated (001) face of GaAs under Al₂O₃ (started beside As20)", "note": "In HSE06 these two charges are never the lowest together.", "HSE06": 2.14, "HISS": 2.52, "TASK": 2.15, "r²SCAN": 1.82}, {"member": "in charge +1, 8.8 Å into the GaAs from interface 1, the upper As-terminated (001) face of GaAs under Al₂O₃; in charge 0, 8.8 Å into the GaAs from interface 1, the upper As-terminated (001) face of GaAs under Al₂O₃ (started beside As50)", "note": "In HSE06 these two charges are never the lowest together.", "HISS": 1.45, "TASK": 1.21, "r²SCAN": 0.94}]}, {"quantity": "the level 0/−1, in eV over the valence edge of GaAs", "methods_and_checks": ["Plane-wave PAW DFT, with waves that fade out about a cutoff of 510 eV and end at 561, the one k-point (¼, ¼, ¼) and 0.01 eV of Gaussian smearing. The meta-GGA r²SCAN and the screened hybrid HSE06 each relaxed all the atoms, at a fixed lattice. Each cell is a periodic stack of 200 to 350 atoms or so, and a charge's images are corrected for in a model of layered dielectrics. Each charge has the lowest form that a search found near that site with the charge kept at the defect. Where a level lies outside the stack's gap, one of its charges is only metastable, and may lie several eV over a form that gives its carrier to the bands. A layer's band edges are calculated apart, in the same functional on a k-mesh, and lined up by the potential at its inner atoms. They are the bulk material's, and lack a thin layer's confinement, though a monolayer's are those of the lone sheet. A crystal's have r²SCAN's shift from spin–orbit coupling, which nothing else has, and a glass's lie in the tails of its bands. Against 10 measured levels of dangling bonds at Si and SiC under SiO₂, HSE06 was 0.58 eV off on average (28% of the gap). That failed our check, as it did no better between like cases than predicting no change. On Si its +1/0 levels were on average 0.31 eV too low (28%), and its 0/−1 levels 0.13 eV too high (12%). On SiC those of a C adatom over a second-layer C, which may not be the measured centre, were 2.01 eV too high (62%). Against 46 measured levels of main-group defects in bulk crystals, placed in the middle of such stacks' channels, HSE06 gave a value for 43, and was 0.13 eV off on average (7% of the gap). That missed our marks, but beat predicting no change between like cases. Against 24 measured levels of transition metals placed likewise, HSE06 was 0.18 eV off on average (13% of the gap). That passed our check. Against 9 measured levels in insulators, which are less surely assigned, HSE06 gave a value for 7, and was 0.54 eV off on average (8% of the insulator's calculated gap), mostly too low. That missed our marks, but beat predicting no change between like cases. Against 36 measured valence offsets at insulators, HSE06 was 0.73 eV off on average (36% of their size), mostly too low. That missed our marks, but beat predicting no change between like cases. HSE06's isotropic hyperfine couplings were a median of 22% from 9 measured ones. That missed our marks, but beat predicting no change between like cases. On Al₂O₃ on As-terminated GaAs(001): Its faces' As was allowed to bond to the film's metal but not to O, which sets a large dipole. Eight As atoms there are threefold. In HSE06 the film's bands, and probably its defects' levels with them, lie 1.0 eV lower against the channel than on a cation-terminated (001) face, and the barrier for electrons is 0.4 eV in place of 1.4. Measured barriers are nearer the latter."], "members": [{"member": "in charge 0, 1.0 Å into the GaAs from interface 2, the lower As-terminated (001) face of GaAs under Al₂O₃; in charge −1, 0.9 Å into the GaAs from interface 2, the lower As-terminated (001) face of GaAs under Al₂O₃ (started beside As1)", "note": "In HSE06 these two charges are never the lowest together.", "HSE06": 0.61, "HISS": 0.82, "TASK": 0.37, "r²SCAN": 0.41}, {"member": "in charge 0, 1.0 Å into the GaAs from interface 2, the lower As-terminated (001) face of GaAs under Al₂O₃; in charge −1, 0.8 Å into the GaAs from interface 2, the lower As-terminated (001) face of GaAs under Al₂O₃ (started beside O225)", "note": "In HSE06 these two charges are never the lowest together.", "HSE06": 0.55, "HISS": 0.75}, {"member": "in charge 0, 2.4 Å into the GaAs from interface 2, the lower As-terminated (001) face of GaAs under Al₂O₃; in charge −1, 3.8 Å into the GaAs from interface 2, the lower As-terminated (001) face of GaAs under Al₂O₃ (started beside As20)", "note": "In HSE06 these two charges are never the lowest together.", "HSE06": 0.03, "HISS": 0.15, "TASK": -0.09, "r²SCAN": -0.14}, {"member": "in charge 0, 8.8 Å into the GaAs from interface 1, the upper As-terminated (001) face of GaAs under Al₂O₃; in charge −1, 9.3 Å into the GaAs from interface 1, the upper As-terminated (001) face of GaAs under Al₂O₃ (started beside As50)", "note": "In HSE06 these two charges are never the lowest together.", "HSE06": 0.34, "HISS": 0.59, "TASK": 0.24, "r²SCAN": 0.2}]}, {"quantity": "the formation energy of charge 0, in eV, with atoms exchanged with their elements", "methods_and_checks": ["Plane-wave PAW DFT, with waves that fade out about a cutoff of 510 eV and end at 561, the one k-point (¼, ¼, ¼) and 0.01 eV of Gaussian smearing. The meta-GGA r²SCAN and the screened hybrid HSE06 each relaxed all the atoms, at a fixed lattice. Each cell is a periodic stack of 200 to 350 atoms or so, and a charge's images are corrected for in a model of layered dielectrics. Each charge has the lowest form that a search found near that site with the charge kept at the defect. Where a level lies outside the stack's gap, one of its charges is only metastable, and may lie several eV over a form that gives its carrier to the bands. A layer's band edges are calculated apart, in the same functional on a k-mesh, and lined up by the potential at its inner atoms. They are the bulk material's, and lack a thin layer's confinement, though a monolayer's are those of the lone sheet. A crystal's have r²SCAN's shift from spin–orbit coupling, which nothing else has, and a glass's lie in the tails of its bands. Against 10 measured levels of dangling bonds at Si and SiC under SiO₂, HSE06 was 0.58 eV off on average (28% of the gap). That failed our check, as it did no better between like cases than predicting no change. On Si its +1/0 levels were on average 0.31 eV too low (28%), and its 0/−1 levels 0.13 eV too high (12%). On SiC those of a C adatom over a second-layer C, which may not be the measured centre, were 2.01 eV too high (62%). Against 46 measured levels of main-group defects in bulk crystals, placed in the middle of such stacks' channels, HSE06 gave a value for 43, and was 0.13 eV off on average (7% of the gap). That missed our marks, but beat predicting no change between like cases. Against 24 measured levels of transition metals placed likewise, HSE06 was 0.18 eV off on average (13% of the gap). That passed our check. Against 9 measured levels in insulators, which are less surely assigned, HSE06 gave a value for 7, and was 0.54 eV off on average (8% of the insulator's calculated gap), mostly too low. That missed our marks, but beat predicting no change between like cases. Against 36 measured valence offsets at insulators, HSE06 was 0.73 eV off on average (36% of their size), mostly too low. That missed our marks, but beat predicting no change between like cases. HSE06's isotropic hyperfine couplings were a median of 22% from 9 measured ones. That missed our marks, but beat predicting no change between like cases. On Al₂O₃ on As-terminated GaAs(001): Its faces' As was allowed to bond to the film's metal but not to O, which sets a large dipole. Eight As atoms there are threefold. In HSE06 the film's bands, and probably its defects' levels with them, lie 1.0 eV lower against the channel than on a cation-terminated (001) face, and the barrier for electrons is 0.4 eV in place of 1.4. Measured barriers are nearer the latter."], "members": [{"member": "1.0 Å into the GaAs from interface 2, the lower As-terminated (001) face of GaAs under Al₂O₃ (started beside As1)", "HSE06": 0.46, "HISS": 0.34, "r²SCAN": 0.37}, {"member": "1.0 Å into the GaAs from interface 2, the lower As-terminated (001) face of GaAs under Al₂O₃ (started beside O225)", "HSE06": 0.52, "HISS": 0.41}, {"member": "2.4 Å into the GaAs from interface 2, the lower As-terminated (001) face of GaAs under Al₂O₃ (started beside As20)", "HSE06": 1.9, "HISS": 2.03, "r²SCAN": 1.82}, {"member": "8.8 Å into the GaAs from interface 1, the upper As-terminated (001) face of GaAs under Al₂O₃ (started beside As50)", "HSE06": 2.02, "HISS": 2.07, "r²SCAN": 1.92}]}]}